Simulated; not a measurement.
{"formula": "Y6Pd2Ga", "space_group": "Immm", "property": "electric field gradients and quadrupole couplings", "method": {"name": "r²SCAN", "program": "our DFT code", "known_error": "In our tests on 74 crystals, 83 quadrupole couplings of various elements lay typically 10% from the measured ones, and within 25% four times in five, though small ones can be far off."}, "notes": ["The gradients are for atoms at rest. Vzz is the tensor's principal value of largest size. A coupling is the size of eQVzz/h, for the isotope's tabulated quadrupole moment Q (Stone, IAEA, INDC(NDS)-0833, 2021). A site's number counts its element's sites in the structure's order."], "caution": "Some of these results are doubtful; see the notes after them.", "structure": {"cell": {"a": 9.435, "b": 9.789, "c": 10.222}, "sites": [["Y", "8l", 0, 0.3077, 0.2366], ["Y", "8m", 0.2, 0, 0.1693], ["Y", "8n", 0.2852, 0.3218, 0], ["Pd", "4g", 0, 0.1571, 0], ["Pd", "4i", 0, 0, 0.3659], ["Ga", "2b", 0, 0.5, 0.5], ["Ga", "2d", 0.5, 0, 0.5]], "relaxed_in": "r²SCAN", "starting_structure": "a calculated one from the Alexandria database"}, "values": {"sites": {"Y1": {"Vzz_1e21_V_per_m2": 4.63, "asymmetry": 0.84}, "Y2": {"Vzz_1e21_V_per_m2": 1.24, "asymmetry": 0.42}, "Y3": {"Vzz_1e21_V_per_m2": -7.9, "asymmetry": 0.44}, "Pd1": {"Vzz_1e21_V_per_m2": 15.5, "asymmetry": 0.42, "isotope": "105Pd", "quadrupole_coupling_size_MHz": 247, "highest_NQR_line_MHz": 71.8}, "Pd2": {"Vzz_1e21_V_per_m2": -15.1, "asymmetry": 0.6, "isotope": "105Pd", "quadrupole_coupling_size_MHz": 241, "highest_NQR_line_MHz": 68.0}, "Ga1": {"Vzz_1e21_V_per_m2": 2.9, "asymmetry": 0.59, "Vzz_axis": "along b", "isotope": "69Ga", "quadrupole_coupling_size_MHz": 12.0, "highest_NQR_line_MHz": 6.34}, "Ga2": {"Vzz_1e21_V_per_m2": 3.01, "asymmetry": 0.01, "Vzz_axis": "along b (towards a neighbouring Pd)", "isotope": "69Ga", "quadrupole_coupling_size_MHz": 12.5, "highest_NQR_line_MHz": 6.23}}}, "ground_state": {"method": "r²SCAN", "program": "our DFT code", "energy_above_hull_meV_per_atom": 26, "magnetic_order": "none"}, "notes_on_the_results": {"notes": ["By Löwdin's projections, Ga1's p orbital along the axis of Vzz holds 0.93 electrons, and the two across it 0.95 each on average; Ga2's p orbital along the axis of Vzz holds 0.82 electrons, and the two across it 0.91 each on average. These counts move charge from anions to cations, so they compare only between sites with like neighbours, and to about 0.03 electron. In our tests an imbalance of under 0.2 electron followed the gradient poorly.", "The gradient at Pd1 and Pd2 is what is left of large parts that cancel. In our repeats of gradients over 0.3 × 10²¹ V/m² that passed our other checks, our DFT code's and VASP's sizes differed by over a quarter at 3 of 36 sites of Pd and 12 of 55 of Pt.", "At Y1, Y2, Y3, Pd1 and Pd2, a coarser mesh of k-points may change the gradient by up to a quarter, or by 0.04 × 10²¹ V/m² where it is small.", "Where the asymmetry is near 1, Vzz's sign and axis say little."]}, "run_times": {"this_property": ["Our DFT code, r²SCAN single point with electric field gradients, 2 runs (18 atoms): 23 s (500 k-points) and 31 s (192 k-points) on 16 vCPUs.", "Our DFT code, r²SCAN single point (18 atoms, 192 k-points): 32 s on 16 vCPUs (Intel Xeon).", "Together these used 23 vCPU-minutes."]}}